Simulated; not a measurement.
{"material": "Nb₂AlC on AlGaN₂(10-10)", "family": "contacts to nitride semiconductors", "design": {"semiconductor": "AlGaN2", "face": "(10-10)", "contact": "Nb2AlC"}, "name": "Nb₂AlC on AlGaN₂(10-10)", "semiconductor": "AlGaN2", "semiconductor_face": "(10-10)", "contact": "Nb2AlC", "contact_structure": "MAX phase", "contact_space_group": "P6_3/mmc", "spin": "none, so any magnetic order is left out", "terminating_element": null, "segregated_element": null, "method": "Periodic cells of alternating semiconductor and contact, each with two interfaces and its own orientation of the contact, which takes the strain. The learned potential PET-MAD chose each cell's endings and arrangement. Our DFT code then relaxed all but the semiconductor's middle in r²SCAN (PAW, 480 eV). A barrier joins r²SCAN's Fermi level to the bulk's HSE06 band edges through the electrostatic potential in that middle, with spin–orbit coupling in the valence edge. It is the named face's, and the interface energy is the mean of that face's and the opposite one's. The interface energy is against the bulk semiconductor and the strained contact, whose strain energy is the learned potential's, at the chemical potentials given, which are in the middle of any range that is left free, and against the pure element for any added atoms. That with no reservoir has each cell at the potentials that favour it least, of those that the two crystals allow with the difference between the two mixed elements held as given. A relaxation has settled once its forces are under 0.12 eV/Å and the next step promises under 0.03 eV, or once they are under 0.35 eV/Å and two steps have gained under 0.03 eV.", "check_against_measurements": {"summary": "This method failed its comparison with measurements on such contacts. Against published electron barriers of 13 contacts on GaN and AlN, it was 1.16 eV off (root mean square), though studies of n-type and p-type layers differ by more than that among themselves. Within one study, the difference between two contacts was 1.00 eV off, which is worse than the 0.42 eV of predicting none. AlGaN₂, BN, most compounds and interface energies are unchecked. That comparison came before the search was made to favour stoichiometric faces, and a rerun of most of its cases was still worse than predicting none. The calculated gaps of GaN and AlN are 3.15 and 5.61 eV, against a measured 3.43 (Liu et al., MRS Proceedings) and 6.02 (Physical Review B 82, 075208, 2010). So these values are this method's, and aren't known to be a real contact's.", "properties": {}}, "notes": ["this face is nonpolar, but the ordered crystal's two sides differ, so the barrier is one side's, and is rough, as the potential's slope in the semiconductor's middle is followed in a straight line to the face", "every interface is clean and at 0 K; the search lets the outer 3 to 4 Å of each crystal mix, which for a reactive metal can take up most or all of the contact, as that may be only 11 Å thick", "the search is short and can miss the lowest arrangement, and the barriers have no image lowering or band bending", "the k-mesh is shifted to leave out the zone's centre, so states at a band's very edge aren't sampled; a negative barrier means that the Fermi level lies in the band, and its size is rough", "VASP supplied the band edges' small steps from the k-mesh to the true extrema, and the spin–orbit shift", "the two mixed elements' chemical potentials differ as the energies of formation of AlN and GaN do, or as nearly as the contact allows", "in choosing the cells, any more or less N than a stoichiometric face has was priced at whichever end of the semiconductor's range of chemical potentials favours it least", "AlGaN₂ is an ordered crystal, which stands for the alloy with equal parts"], "caution": "Some of these results are doubtful; see the notes after them.", "electron_barrier_eV": 1.98, "hole_barrier_eV": 2.2, "hse06_band_gap_eV": 4.18, "interface_energy_J_per_m2": -0.2, "interface_energy_with_no_reservoir_J_per_m2": -0.02, "values_are": "means over the cells", "cells_without_a_result": 0, "barrier_standard_error_eV": 0.27, "barrier_standard_error_is": "from the 0.27 eV by which such a contact's cells usually scatter", "chemical_potentials_against_the_elements_eV": {"Al": -2.14, "Ga": -0.18, "N": -1.11, "Nb": -0.09, "C": -0.18}, "cells": [{"contact_face": "(0001)", "contact_strains_percent": [1.3, -5.2], "area_angstrom2": 32.1, "formula": "C12Al24Ga18N34Nb24", "electron_barrier_eV": 1.98, "hole_barrier_eV": 2.2, "interface_energy_J_per_m2": -0.2, "rough_electron_barrier_at_the_opposite_face_eV": 1.24, "k_mesh": [6, 6, 1], "largest_force_eV_per_angstrom": 0.075, "relaxation_settled": true, "thickest_mixed_layer_angstrom": 0.0, "contact_atoms": 44, "contact_atoms_over_3.6_angstrom_from_the_semiconductors": 34, "structure_from_the_learned_potential": {"lattice_angstrom": [[3.145, 5.098, 0.0], [-3.145, 5.098, 0.0], [0.004, 3.256, 42.479]], "species": ["Nb", "Nb", "Nb", "Nb", "C", "C", "C", "C", "Nb", "Nb", "Nb", "Nb", "N", "N", "Ga", "Ga", "Al", "Al", "N", "N", "N", "N", "Ga", "Ga", "Al", "N", "Al", "N", "Ga", "N", "Ga", "N", "Al", "N", "Al", "N", "Ga", "N", "Ga", "N", "Al", "N", "Al", "N", "Ga", "N", "Ga", "N", "Al", "N", "Al", "N", "Ga", "N", "Ga", "N", "Al", "N", "Al", "N", "Ga", "N", "Ga", "N", "Al", "Al", "N", "N", "N", "N", "Ga", "Ga", "Al", "Al", "N", "N", "N", "N", "Ga", "Ga", "Nb", "Nb", "Nb", "Nb", "C", "C", "C", "C", "Nb", "Nb", "Nb", "Nb", "Al", "Al", "Al", "Al", "Nb", "Nb", "Nb", "Nb", "C", "C", "C", "C", "Nb", "Nb", "Nb", "Nb", "Al", "Al", "Al", "Al"], "cartesian_positions_angstrom": [[1.567, 7.586, -14.758], [-1.578, 7.586, -14.758], [-0.006, 10.123, -14.746], [-0.006, 5.025, -14.746], [1.566, 5.888, -13.511], [-1.58, 5.888, -13.511], [-0.007, 3.296, -13.433], [-0.007, 8.394, -13.433], [-1.578, 4.205, -12.244], [1.568, 4.205, -12.244], [-0.006, 6.631, -12.139], [-0.006, 1.533, -12.139], [-1.577, 5.667, -10.596], [1.568, 5.667, -10.596], [1.57, 7.621, -10.255], [-1.576, 7.621, -10.255], [-1.572, 5.107, -8.715], [1.573, 5.107, -8.715], [-1.571, 3.22, -8.534], [1.574, 3.22, -8.534], [-0.0, 0.578, -7.784], [-0.0, 5.676, -7.784], [0.001, 2.527, -7.659], [0.001, 7.624, -7.659], [0.001, 5.108, -5.911], [-0.0, 3.217, -5.891], [0.001, 0.011, -5.911], [-0.0, 8.315, -5.891], [-1.573, 2.55, -4.994], [1.573, 5.681, -4.994], [1.573, 2.55, -4.994], [-1.573, 5.681, -4.994], [1.573, 5.109, -3.178], [1.573, 3.217, -3.178], [-1.573, 5.109, -3.178], [-1.573, 3.217, -3.178], [0.0, 2.55, -2.27], [0.0, 0.584, -2.27], [0.0, 7.647, -2.27], [0.0, 5.681, -2.27], [0.0, 0.012, -0.454], [0.0, 8.314, -0.454], [0.0, 5.109, -0.454], [0.0, 3.217, -0.454], [1.573, 2.55, 0.454], [-1.573, 5.681, 0.454], [-1.573, 2.55, 0.454], [1.573, 5.681, 0.454], [-1.573, 5.109, 2.27], [-1.573, 3.217, 2.27], [1.573, 5.109, 2.27], [1.573, 3.217, 2.27], [0.0, 7.647, 3.178], [0.0, 5.681, 3.178], [0.0, 2.55, 3.178], [0.0, 0.584, 3.178], [0.0, 5.109, 4.994], [0.0, 3.217, 4.994], [0.0, 0.012, 4.994], [0.0, 8.314, 4.994], [-1.572, 2.552, 5.894], [1.572, 5.685, 5.904], [1.573, 2.552, 5.894], [-1.573, 5.685, 5.904], [-1.572, 5.11, 7.705], [1.573, 5.11, 7.705], [1.573, 3.215, 7.73], [-1.573, 3.215, 7.73], [-0.0, 0.585, 8.616], [-0.0, 5.682, 8.616], [0.0, 7.639, 8.614], [0.0, 2.541, 8.614], [-0.0, 10.218, 10.419], [-0.0, 5.12, 10.419], [0.001, 8.334, 10.457], [0.001, 3.236, 10.457], [-1.574, 5.699, 11.283], [1.572, 5.699, 11.283], [1.574, 7.68, 11.37], [-1.572, 7.68, 11.37], [-1.574, 5.726, 13.393], [1.571, 5.726, 13.393], [-0.001, 8.289, 13.629], [-0.001, 3.192, 13.629], [-0.003, 1.46, 14.759], [-0.003, 6.557, 14.759], [1.571, 4.049, 14.824], [-1.574, 4.049, 14.824], [-1.573, 7.398, 16.061], [1.572, 7.398, 16.061], [-0.0, 9.967, 16.072], [-0.0, 4.87, 16.072], [1.568, 5.686, 18.358], [-0.006, 8.238, 18.348], [-0.006, 3.14, 18.348], [-1.577, 5.686, 18.358], [1.567, 7.406, 20.63], [-0.006, 9.954, 20.63], [-0.006, 4.857, 20.63], [-1.579, 7.406, 20.63], [-0.006, 6.574, 21.9], [1.567, 4.027, 21.9], [-1.578, 4.027, 21.9], [-0.006, 1.477, 21.9], [1.568, 5.743, 23.169], [-0.005, 8.292, 23.166], [-0.005, 3.194, 23.166], [-1.577, 5.743, 23.169], [1.566, 7.467, 25.44], [-0.006, 10.009, 25.446], [-0.006, 4.912, 25.446], [-1.579, 7.467, 25.44]]}, "structure_relaxed_in_r2scan": {"lattice_angstrom": [[3.145, 5.098, 0.0], [-3.145, 5.098, 0.0], [0.0, 3.244, 42.466]], "species": ["Nb", "Nb", "Nb", "Nb", "C", "C", "C", "C", "Nb", "Nb", "Nb", "Nb", "N", "N", "Ga", "Ga", "Al", "Al", "N", "N", "N", "N", "Ga", "Ga", "Al", "N", "Al", "N", "Ga", "N", "Ga", "N", "Al", "N", "Al", "N", "Ga", "N", "Ga", "N", "Al", "N", "Al", "N", "Ga", "N", "Ga", "N", "Al", "N", "Al", "N", "Ga", "N", "Ga", "N", "Al", "N", "Al", "N", "Ga", "N", "Ga", "N", "Al", "Al", "N", "N", "N", "N", "Ga", "Ga", "Al", "Al", "N", "N", "N", "N", "Ga", "Ga", "Nb", "Nb", "Nb", "Nb", "C", "C", "C", "C", "Nb", "Nb", "Nb", "Nb", "Al", "Al", "Al", "Al", "Nb", "Nb", "Nb", "Nb", "C", "C", "C", "C", "Nb", "Nb", "Nb", "Nb", "Al", "Al", "Al", "Al"], "cartesian_positions_angstrom": [[1.571, 7.595, -14.783], [-1.575, 7.595, -14.783], [-0.002, 10.142, -14.769], [-0.002, 5.045, -14.769], [1.571, 5.901, -13.509], [-1.575, 5.901, -13.509], [-0.002, 3.301, -13.46], [-0.002, 8.399, -13.46], [-1.575, 4.187, -12.271], [1.571, 4.187, -12.271], [-0.002, 6.604, -12.116], [-0.002, 1.506, -12.116], [-1.574, 5.652, -10.588], [1.571, 5.652, -10.588], [1.571, 7.627, -10.253], [-1.574, 7.627, -10.253], [-1.574, 5.114, -8.724], [1.572, 5.114, -8.724], [-1.574, 3.231, -8.517], [1.572, 3.231, -8.517], [-0.001, 0.587, -7.768], [-0.001, 5.685, -7.768], [-0.001, 2.537, -7.662], [-0.001, 7.634, -7.662], [-0.0, 5.11, -5.923], [-0.0, 3.218, -5.877], [-0.0, 0.012, -5.923], [-0.0, 8.316, -5.877], [-1.573, 2.55, -4.994], [1.573, 5.681, -4.994], [1.573, 2.55, -4.994], [-1.573, 5.681, -4.994], [1.573, 5.109, -3.178], [1.573, 3.217, -3.178], [-1.573, 5.109, -3.178], [-1.573, 3.217, -3.178], [0.0, 2.55, -2.27], [0.0, 0.584, -2.27], [0.0, 7.647, -2.27], [0.0, 5.681, -2.27], [0.0, 0.012, -0.454], [0.0, 8.314, -0.454], [0.0, 5.109, -0.454], [0.0, 3.217, -0.454], [1.573, 2.55, 0.454], [-1.573, 5.681, 0.454], [-1.573, 2.55, 0.454], [1.573, 5.681, 0.454], [-1.573, 5.109, 2.27], [-1.573, 3.217, 2.27], [1.573, 5.109, 2.27], [1.573, 3.217, 2.27], [0.0, 7.647, 3.178], [0.0, 5.681, 3.178], [0.0, 2.55, 3.178], [0.0, 0.584, 3.178], [0.0, 5.109, 4.994], [0.0, 3.217, 4.994], [0.0, 0.012, 4.994], [0.0, 8.314, 4.994], [-1.573, 2.551, 5.903], [1.573, 5.686, 5.895], [1.573, 2.551, 5.903], [-1.573, 5.686, 5.895], [-1.573, 5.112, 7.716], [1.572, 5.112, 7.716], [1.572, 3.217, 7.716], [-1.573, 3.217, 7.716], [-0.0, 0.593, 8.61], [-0.0, 5.691, 8.61], [-0.0, 7.645, 8.623], [-0.0, 2.547, 8.623], [-0.001, 10.224, 10.437], [-0.001, 5.126, 10.437], [-0.001, 8.341, 10.429], [-0.001, 3.243, 10.429], [-1.573, 5.717, 11.282], [1.572, 5.717, 11.282], [1.572, 7.71, 11.397], [-1.574, 7.71, 11.397], [-1.574, 5.704, 13.395], [1.572, 5.704, 13.395], [-0.001, 8.3, 13.686], [-0.001, 3.202, 13.686], [-0.001, 1.452, 14.776], [-0.001, 6.549, 14.776], [1.571, 4.051, 14.857], [-1.574, 4.051, 14.857], [-1.574, 7.389, 16.078], [1.571, 7.389, 16.078], [-0.001, 9.973, 16.085], [-0.001, 4.876, 16.085], [1.571, 5.635, 18.363], [-0.002, 8.18, 18.347], [-0.002, 3.082, 18.347], [-1.574, 5.635, 18.363], [1.571, 7.408, 20.61], [-0.002, 9.956, 20.612], [-0.002, 4.859, 20.612], [-1.574, 7.408, 20.61], [-0.002, 6.574, 21.889], [1.571, 4.025, 21.891], [-1.575, 4.025, 21.891], [-0.002, 1.477, 21.889], [1.571, 5.741, 23.167], [-0.002, 8.289, 23.167], [-0.002, 3.192, 23.167], [-1.575, 5.741, 23.167], [1.571, 7.521, 25.426], [-0.002, 10.06, 25.427], [-0.002, 4.962, 25.427], [-1.575, 7.521, 25.426]]}}], "notes_on_the_results": {"notes": ["a negative interface energy may mean that the two crystals gain by reacting, or may come from where a free chemical potential was put in its range. The barrier is that of the arrangements found, and another search could give a different one", "the search could add or remove atoms at the chemical potentials given, as if from a reservoir, and the interface energy includes what that gained; had the two crystals been their only source, with pure elements left over or the alloy's proportions shifted, the same cells would give −0.02 J/m², or less if those elements reacted in turn"]}, "run_times": ["structure search with the learned potential PET-MAD (112 atoms): 639 s on 16 vCPUs (AMD EPYC).", "r²SCAN relaxation in our DFT code (112 atoms): 245 s on 16 vCPUs (Intel Xeon).", "r²SCAN single point in our DFT code (112 atoms): 562 s on 16 vCPUs (AMD EPYC)."]}